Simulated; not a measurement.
{"formula": "AgAu", "space_group": "P4/mmm", "property": "electron–phonon coupling and superconductivity", "method": {"name": "Harmonic phonons and their coupling to the electrons by linear response in PBEsol, with spin–orbit coupling, and then the isotropic Eliashberg equations, with an assumed μ* of 0.13, the conventional value (arXiv:cond-mat/9604124), which we take at the phonons' root mean square energy", "program": "dft", "known_error": "In our tests on 11 heavy superconductors it gave 0.4 to 3.4 times the measured transition temperatures, and typically 0.8 times."}, "notes": ["The mesh of phonons stands for a supercell 11 Å wide. The electrons' smearing of 0.4 eV, with which the phonons were calculated, can hide a weak charge-density wave. For the sums over the Fermi surface, the phonons and their coupling were interpolated onto a much denser mesh.", "A transition temperature of zero means that none was found down to 0.1 K.", "It's in PBEsol since we don't run r²SCAN's linear response with spin–orbit coupling."], "caution": "Some of these results are doubtful; see the notes after them.", "structure": {"cell": {"a": 2.886, "c": 4.171}, "sites": [["Ag", "1a", 0, 0, 0], ["Au", "1d", 0.5, 0.5, 0.5]], "relaxed_in": "r²SCAN", "starting_structure": "a calculated one from the Alexandria database"}, "values": {"electron_phonon_coupling_lambda": 0.16, "lambda_by_the_element_that_moves": {"Ag": 0.06, "Au": 0.09}, "three_lowest_branches_share_of_lambda_percent": 66, "most_strongly_coupled_share_of_the_zone_that_gives_half_of_lambda_percent": 42, "superconducting_temperature_K": 0.0, "superconducting_temperature_at_other_mu_star_K": {"0.10": 0, "0.16": 0}, "superconducting_temperature_anisotropic_K": 0.0, "sommerfeld_coefficient_with_phonon_enhancement_mJ_per_K2_per_mol_of_formula_units": 1.5, "states_of_both_spins_at_fermi_level_per_eV_per_atom": 0.28, "plasma_energy_eV": 8.0, "root_mean_square_fermi_speed_1e6_m_per_s": 1.23, "coupling_weighted_logarithmic_mean_phonon_energy_meV": 10, "coupling_weighted_root_mean_square_phonon_energy_meV": 12, "lambda_times_mean_square_phonon_energy_meV2": 23, "phonon_energy_below_which_half_of_lambda_lies_meV": 11, "highest_phonon_energy_meV": 22}, "measured": ["Measured on Au0.5Ag0.5 (alloy, Fm-3m): plasma energy 9.02 eV (film, Drude term of a Drude plus two-critical-point model)."], "ground_state": {"method": "r²SCAN", "program": "dft", "energy_above_hull_meV_per_atom": 0, "magnetic_order": "none"}, "notes_on_the_results": {"notes": ["The values aren't for the structure given, but for the one to which it relaxes again in PBEsol without spin–orbit coupling, where its volume is 3.5% smaller.", "With an eighth of the points on the mesh for the Fermi surface, λ comes out 2% lower. The full mesh's density of states is within 3% of the converged one. The phonons' own mesh wasn't refined."]}, "run_times": {"this_property": ["PBEsol single point (2 atoms, 256 k-points): 4 s on 4 vCPUs (Intel Xeon).", "PBEsol relaxation, 2 runs (2 atoms, 6 steps): 16 s (6,358 k-points) and 24 s (2,592 k-points) on 4 vCPUs (Intel Xeon).", "PBEsol+SOC DFPT electron–phonon coupling with its ground state, Boltzmann resistivity and Eliashberg equations (2 atoms, 864 k-points, 32-point q-mesh, 10,976-point fine k- and q-mesh): 7.2 min on 60 vCPUs (Intel Xeon).", "Together these used 7.2 vCPU-hours."]}}